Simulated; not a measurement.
{"formula": "La2Zn2Al", "space_group": "Cmmm", "property": "Bader charges", "method": {"name": "r²SCAN, with Bader's analysis of the density", "program": "our DFT code", "known_error": "In our tests on over 100 crystals, our DFT code's and VASP's mean charges of an element differed by 0.01 e in the median, and by about 0.3 e at most, in perchlorates, where our DFT code's match a calculation with all the electrons."}, "notes": ["A Bader charge is not an oxidation state: in a salt it's usually smaller, and in an alloy it also counts how the atoms share the space.", "Our own script averages the atoms' charges, and gives any maximum of the density on a bond between two like atoms of a non-metal or metalloid to those atoms.", "Electrons between the atoms, as in an electride, count as an atom's unless the density has a maximum there."], "structure": {"cell": {"a": 4.559, "b": 13.854, "c": 3.87}, "sites": [["La", "4i", 0, 0.1163, 0], ["Zn", "4j", 0, 0.3, 0.5], ["Al", "2c", 0.5, 0, 0.5]], "relaxed_in": "r²SCAN", "starting_structure": "a guess, made by putting other elements into a known structure and scaling its cell"}, "values": {"mean_charges_e": {"La": 1.18, "Zn": -0.8, "Al": -0.78}, "mean_basin_volumes_Å3": {"La": 24.6, "Zn": 22.7, "Al": 27.7}}, "ground_state": {"method": "r²SCAN", "program": "our DFT code", "energy_above_hull_meV_per_atom": 47, "magnetic_order": "none"}, "notes_on_the_results": {"notes": ["The remaining notes are on the crystal's structure and ground state.", "Another structure of this formula, one from Alexandria in space group C2/m, lies 19 meV per atom below the crystal."]}, "run_times": {"this_property": ["Our DFT code, r²SCAN single point with Bader charges (5 atoms, 756 k-points): 23 s on 4 vCPUs (Intel Xeon)."]}}